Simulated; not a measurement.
{"material": "amorphous La₀.₆Ta₀.₄O₁.₉ on 4H-SiC", "family": "amorphous insulators on GaN and silicon carbide", "design": {"channel": "4H-SiC", "host": "La", "guest": "Ta", "share": 0.4, "nitrogen": 0}, "what": "one periodic stack of amorphous La₀.₆Ta₀.₄O₁.₉ and 4H-SiC(0001), with two interfaces", "formula": "La18Ta12C120H24O69Si120", "method": "Quenched from the melt with the learned potential PET-MAD, and partly relaxed in r²SCAN with the channel's inner planes held. The barriers use this stack's line-up, HSE06 edges for the channel, and dielectric-dependent PBE0 edges for the vibrating glass. The channel is two mirrored halves, whose backs are capped with hydrogen and face each other across a gap.", "check_against_measurements": {"summary": "Barriers for holes were compared with 18 photoemission values from three groups, mostly of simple oxides on GaN. A change of insulator within one group's values was 0.63 eV off, against 1.03 eV for predicting no change, but among the metal oxides alone it was hardly better than predicting no change. Barriers for electrons failed the same check (1.6 eV off, no better than no change), and oxynitrides, the interface's own dipole and the other properties are unchecked.", "properties": {"barrier for holes": {"bar": "missed, with an error in a change of 0.63 eV, where 0.5 was allowed and predicting no change gives 1.03", "least_change_taken_as_resolved": "0.65 eV"}}, "failed": {"barrier for electrons": "an error in a change of 1.63 eV, against a bar of 0.50 and 1.60 for predicting no change"}}, "known_limit": "Against 12 measured cases on GaN and SiC, ten of this method's conduction edges were within about 0.8 eV, as often high as low. MgO's was about 3 eV too low, and that of an oxide of Al and Ti 1.5 eV too high. So a change in the barrier for electrons between insulators was no better than predicting none.", "caveats": ["By our own rule, a cell is partly crystallised if its cations' strongest Bragg peak is over half a perfect crystal's. Glassy ones have 0.15 to 0.4 of it, and some lie between.", "The hybrid's gaps of these glasses can miss those of real films by about 2 eV either way. Silica's is 9.9 eV against a measured 8.9 (Afanas'ev and Stesmans, 2000), and MgO's barriers on GaN are 2.3 eV for holes and 0.1 for electrons, against a measured 1.2 and 2.8 (Supardan and colleagues, 2019)."], "quench_ps": 14.4, "partly_crystallised": false, "strongest_bragg_peak_of_the_cations": 0.315, "barriers_ev": {"electrons": 0.472, "holes": 2.265}, "r2scan_gap_at_one_k_point_ev": 2.675, "largest_force_left_ev_angstrom": 0.025, "structure_from_learned_potential": {"lattice_angstrom": [[9.228, 5.328, 0.0], [-9.228, 5.328, 0.0], [0.0, 0.0, 44.389]], "sites_fractional": [["Si", 0.0021, 0.4968, 0.6165], ["Si", 0.1683, 0.8302, 0.6207], ["Si", 0.0011, 0.0015, 0.6171], ["Si", 0.1707, 0.3342, 0.6166], ["Si", 0.3369, 0.668, 0.6165], ["Si", 0.3352, 0.1657, 0.6184], ["Si", 0.5009, 0.5002, 0.6173], ["Si", 0.6681, 0.8327, 0.6167], ["Si", 0.5054, 0.0042, 0.6181], ["Si", 0.6706, 0.3343, 0.6171], ["Si", 0.8313, 0.665, 0.6174], ["Si", 0.834, 0.1658, 0.6164], ["C", 0.1684, 0.6667, 0.6036], ["C", 0.3343, 0.9977, 0.6047], ["C", 0.1686, 0.1661, 0.6034], ["C", 0.336, 0.5006, 0.6026], ["C", 0.5033, 0.8364, 0.6035], ["C", 0.5024, 0.3338, 0.6042], ["C", 0.6665, 0.6658, 0.603], ["C", 0.8342, 0.9995, 0.6029], ["C", 0.6695, 0.1685, 0.6028], ["C", 0.8353, 0.501, 0.6032], ["C", 0.0016, 0.8328, 0.6052], ["C", 0.0017, 0.3302, 0.6029], ["Si", 0.167, 0.6673, 0.561], ["Si", 0.3331, 0.999, 0.5615], ["Si", 0.1669, 0.1664, 0.5607], ["Si", 0.3338, 0.5001, 0.5604], ["Si", 0.5005, 0.8342, 0.5607], ["Si", 0.5003, 0.3334, 0.561], ["Si", 0.6664, 0.6663, 0.5605], ["Si", 0.8334, 1.0, 0.5604], ["Si", 0.6669, 0.1669, 0.5604], ["Si", 0.8334, 0.5003, 0.5606], ["Si", 0.0007, 0.8332, 0.5614], ["Si", 0.0003, 0.3326, 0.5604], ["C", 0.1667, 0.5, 0.5466], ["C", 0.3333, 0.8333, 0.5466], ["C", 0.1667, 1.0, 0.5466], ["C", 0.3333, 0.3333, 0.5466], ["C", 0.5, 0.6667, 0.5466], ["C", 0.5, 0.1667, 0.5466], ["C", 0.6667, 0.5, 0.5466], ["C", 0.8333, 0.8333, 0.5466], ["C", 0.6667, 1.0, 0.5466], ["C", 0.8333, 0.3333, 0.5466], ["C", 0.0, 0.6667, 0.5466], ["C", 0.0, 0.1667, 0.5466], ["Si", 0.1667, 0.5, 0.5039], ["Si", 0.3333, 0.8333, 0.5039], ["Si", 0.1667, 1.0, 0.5039], ["Si", 0.3333, 0.3333, 0.5039], ["Si", 0.5, 0.6667, 0.5039], ["Si", 0.5, 0.1667, 0.5039], ["Si", 0.6667, 0.5, 0.5039], ["Si", 0.8333, 0.8333, 0.5039], ["Si", 0.6667, 1.0, 0.5039], ["Si", 0.8333, 0.3333, 0.5039], ["Si", 0.0, 0.6667, 0.5039], ["Si", 0.0, 0.1667, 0.5039], ["C", 0.1667, 0.6667, 0.4897], ["C", 0.3333, 0.0, 0.4897], ["C", 0.1667, 0.1667, 0.4897], ["C", 0.3333, 0.5, 0.4897], ["C", 0.5, 0.8333, 0.4897], ["C", 0.5, 0.3333, 0.4897], ["C", 0.6667, 0.6667, 0.4897], ["C", 0.8333, 0.0, 0.4897], ["C", 0.6667, 0.1667, 0.4897], ["C", 0.8333, 0.5, 0.4897], ["C", 0.0, 0.8333, 0.4897], ["C", 0.0, 0.3333, 0.4897], ["Si", 0.1667, 0.6667, 0.4472], ["Si", 0.3333, 0.0, 0.4472], ["Si", 0.1667, 0.1667, 0.4472], ["Si", 0.3333, 0.5, 0.4472], ["Si", 0.5, 0.8333, 0.4472], ["Si", 0.5, 0.3333, 0.4472], ["Si", 0.6667, 0.6667, 0.4472], ["Si", 0.8333, 0.0, 0.4472], ["Si", 0.6667, 0.1667, 0.4472], ["Si", 0.8333, 0.5, 0.4472], ["Si", 0.0, 0.8333, 0.4472], ["Si", 0.0, 0.3333, 0.4472], ["C", 1.0, 0.5, 0.4331], ["C", 0.1667, 0.8333, 0.4331], ["C", 0.0, 0.0, 0.4331], ["C", 0.1667, 0.3333, 0.4331], ["C", 0.3333, 0.6667, 0.4331], ["C", 0.3333, 0.1667, 0.4331], ["C", 0.5, 0.5, 0.4331], ["C", 0.6667, 0.8333, 0.4331], ["C", 0.5, 1.0, 0.4331], ["C", 0.6667, 0.3333, 0.4331], ["C", 0.8333, 0.6667, 0.4331], ["C", 0.8333, 0.1667, 0.4331], ["Si", 1.0, 0.5, 0.3905], ["Si", 0.1667, 0.8333, 0.3905], ["Si", 0.0, 0.0, 0.3905], ["Si", 0.1667, 0.3333, 0.3905], ["Si", 0.3333, 0.6667, 0.3905], ["Si", 0.3333, 0.1667, 0.3905], ["Si", 0.5, 0.5, 0.3905], ["Si", 0.6667, 0.8333, 0.3905], ["Si", 0.5, 1.0, 0.3905], ["Si", 0.6667, 0.3333, 0.3905], ["Si", 0.8333, 0.6667, 0.3905], ["Si", 0.8333, 0.1667, 0.3905], ["C", 0.1667, 0.6667, 0.3763], ["C", 0.3333, 0.0, 0.3763], ["C", 0.1667, 0.1667, 0.3763], ["C", 0.3333, 0.5, 0.3763], ["C", 0.5, 0.8333, 0.3763], ["C", 0.5, 0.3333, 0.3763], ["C", 0.6667, 0.6667, 0.3763], ["C", 0.8333, 0.0, 0.3763], ["C", 0.6667, 0.1667, 0.3763], ["C", 0.8333, 0.5, 0.3763], ["C", 0.0, 0.8333, 0.3763], ["C", 0.0, 0.3333, 0.3763], ["H", 0.1667, 0.6667, 0.3522], ["H", 0.3333, 0.0, 0.3522], ["H", 0.1667, 0.1667, 0.3522], ["H", 0.3333, 0.5, 0.3522], ["H", 0.5, 0.8333, 0.3522], ["H", 0.5, 0.3333, 0.3522], ["H", 0.6667, 0.6667, 0.3522], ["H", 0.8333, 0.0, 0.3522], ["H", 0.6667, 0.1667, 0.3522], ["H", 0.8333, 0.5, 0.3522], ["H", 0.0, 0.8333, 0.3522], ["H", 0.0, 0.3333, 0.3522], ["Si", 0.9984, 0.5028, 0.003], ["Si", 0.1669, 0.8338, 0.0009], ["Si", 0.0004, 0.9977, 0.9995], ["Si", 0.1622, 0.3335, 0.0016], ["Si", 0.3258, 0.663, 0.0004], ["Si", 0.3304, 0.1686, 0.9993], ["Si", 0.4953, 0.4988, 0.9986], ["Si", 0.6651, 0.8335, 0.9977], ["Si", 0.4989, 0.005, 0.999], ["Si", 0.6691, 0.3348, 0.0001], ["Si", 0.8341, 0.6678, 0.9999], ["Si", 0.8316, 0.1674, 0.0002], ["C", 0.1659, 0.6678, 0.0157], ["C", 0.333, 0.0039, 0.0138], ["C", 0.1647, 0.167, 0.0141], ["C", 0.3312, 0.4996, 0.0143], ["C", 0.497, 0.8334, 0.0121], ["C", 0.4996, 0.334, 0.0128], ["C", 0.6636, 0.6664, 0.0127], ["C", 0.8322, 0.9994, 0.0128], ["C", 0.6662, 0.1675, 0.0142], ["C", 0.8311, 0.5009, 0.015], ["C", 0.9997, 0.8332, 0.0146], ["C", 0.9969, 0.3331, 0.0149], ["Si", 0.1669, 0.6672, 0.0575], ["Si", 0.3335, 0.0012, 0.0565], ["Si", 0.1664, 0.1663, 0.0568], ["Si", 0.3335, 0.5002, 0.0568], ["Si", 0.4997, 0.8334, 0.0559], ["Si", 0.5, 0.3334, 0.0562], ["Si", 0.6659, 0.6667, 0.056], ["Si", 0.8329, 0.9994, 0.0561], ["Si", 0.6665, 0.1667, 0.0567], ["Si", 0.8326, 0.5002, 0.0572], ["Si", 0.9998, 0.8333, 0.0568], ["Si", 0.9993, 0.3329, 0.0573], ["C", 0.1667, 0.5, 0.0708], ["C", 0.3333, 0.8333, 0.0708], ["C", 0.1667, 1.0, 0.0708], ["C", 0.3333, 0.3333, 0.0708], ["C", 0.5, 0.6667, 0.0708], ["C", 0.5, 0.1667, 0.0708], ["C", 0.6667, 0.5, 0.0708], ["C", 0.8333, 0.8333, 0.0708], ["C", 0.6667, 1.0, 0.0708], ["C", 0.8333, 0.3333, 0.0708], ["C", 0.0, 0.6667, 0.0708], ["C", 0.0, 0.1667, 0.0708], ["Si", 0.1667, 0.5, 0.1134], ["Si", 0.3333, 0.8333, 0.1134], ["Si", 0.1667, 1.0, 0.1134], ["Si", 0.3333, 0.3333, 0.1134], ["Si", 0.5, 0.6667, 0.1134], ["Si", 0.5, 0.1667, 0.1134], ["Si", 0.6667, 0.5, 0.1134], ["Si", 0.8333, 0.8333, 0.1134], ["Si", 0.6667, 1.0, 0.1134], ["Si", 0.8333, 0.3333, 0.1134], ["Si", 0.0, 0.6667, 0.1134], ["Si", 0.0, 0.1667, 0.1134], ["C", 0.1667, 0.6667, 0.1277], ["C", 0.3333, 0.0, 0.1277], ["C", 0.1667, 0.1667, 0.1277], ["C", 0.3333, 0.5, 0.1277], ["C", 0.5, 0.8333, 0.1277], ["C", 0.5, 0.3333, 0.1277], ["C", 0.6667, 0.6667, 0.1277], ["C", 0.8333, 0.0, 0.1277], ["C", 0.6667, 0.1667, 0.1277], ["C", 0.8333, 0.5, 0.1277], ["C", 0.0, 0.8333, 0.1277], ["C", 0.0, 0.3333, 0.1277], ["Si", 0.1667, 0.6667, 0.1702], ["Si", 0.3333, 0.0, 0.1702], ["Si", 0.1667, 0.1667, 0.1702], ["Si", 0.3333, 0.5, 0.1702], ["Si", 0.5, 0.8333, 0.1702], ["Si", 0.5, 0.3333, 0.1702], ["Si", 0.6667, 0.6667, 0.1702], ["Si", 0.8333, 0.0, 0.1702], ["Si", 0.6667, 0.1667, 0.1702], ["Si", 0.8333, 0.5, 0.1702], ["Si", 0.0, 0.8333, 0.1702], ["Si", 0.0, 0.3333, 0.1702], ["C", 1.0, 0.5, 0.1842], ["C", 0.1667, 0.8333, 0.1842], ["C", 0.0, 0.0, 0.1842], ["C", 0.1667, 0.3333, 0.1842], ["C", 0.3333, 0.6667, 0.1842], ["C", 0.3333, 0.1667, 0.1842], ["C", 0.5, 0.5, 0.1842], ["C", 0.6667, 0.8333, 0.1842], ["C", 0.5, 1.0, 0.1842], ["C", 0.6667, 0.3333, 0.1842], ["C", 0.8333, 0.6667, 0.1842], ["C", 0.8333, 0.1667, 0.1842], ["Si", 1.0, 0.5, 0.2269], ["Si", 0.1667, 0.8333, 0.2269], ["Si", 0.0, 0.0, 0.2269], ["Si", 0.1667, 0.3333, 0.2269], ["Si", 0.3333, 0.6667, 0.2269], ["Si", 0.3333, 0.1667, 0.2269], ["Si", 0.5, 0.5, 0.2269], ["Si", 0.6667, 0.8333, 0.2269], ["Si", 0.5, 1.0, 0.2269], ["Si", 0.6667, 0.3333, 0.2269], ["Si", 0.8333, 0.6667, 0.2269], ["Si", 0.8333, 0.1667, 0.2269], ["C", 0.1667, 0.6667, 0.2411], ["C", 0.3333, 0.0, 0.2411], ["C", 0.1667, 0.1667, 0.2411], ["C", 0.3333, 0.5, 0.2411], ["C", 0.5, 0.8333, 0.2411], ["C", 0.5, 0.3333, 0.2411], ["C", 0.6667, 0.6667, 0.2411], ["C", 0.8333, 0.0, 0.2411], ["C", 0.6667, 0.1667, 0.2411], ["C", 0.8333, 0.5, 0.2411], ["C", 0.0, 0.8333, 0.2411], ["C", 0.0, 0.3333, 0.2411], ["H", 0.1667, 0.6667, 0.2652], ["H", 0.3333, 0.0, 0.2652], ["H", 0.1667, 0.1667, 0.2652], ["H", 0.3333, 0.5, 0.2652], ["H", 0.5, 0.8333, 0.2652], ["H", 0.5, 0.3333, 0.2652], ["H", 0.6667, 0.6667, 0.2652], ["H", 0.8333, 0.0, 0.2652], ["H", 0.6667, 0.1667, 0.2652], ["H", 0.8333, 0.5, 0.2652], ["H", 0.0, 0.8333, 0.2652], ["H", 0.0, 0.3333, 0.2652], ["La", 0.6895, 0.5829, 0.9253], ["La", 0.9666, 0.5931, 0.6893], ["O", 0.8266, 0.3249, 0.7113], ["O", 0.2528, 0.9681, 0.7247], ["O", 0.1418, 0.1647, 0.9115], ["O", 0.6069, 0.9756, 0.8285], ["O", 0.8105, 0.6535, 0.6547], ["La", 0.8656, 0.1553, 0.7507], ["O", 0.6651, 0.8361, 0.9602], ["O", 0.2317, 0.3214, 0.7934], ["O", 0.1279, 0.7225, 0.8438], ["O", 0.5043, 0.0191, 0.9624], ["O", 0.2376, 0.6598, 0.7959], ["O", 0.0487, 0.9975, 0.7639], ["O", 0.2787, 0.3646, 0.7123], ["O", 0.5258, 0.021, 0.655], ["O", 0.467, 0.6177, 0.8232], ["O", 0.6973, 0.2091, 0.7746], ["Ta", 0.9073, 0.9191, 0.7925], ["La", 0.4681, 0.1567, 0.7593], ["O", 0.4365, 0.3876, 0.9058], ["La", 0.1538, 0.8314, 0.7665], ["La", 0.3693, 0.9477, 0.8454], ["O", 0.6864, 0.3378, 0.9629], ["O", 0.7511, 0.913, 0.7683], ["La", 0.3721, 0.855, 0.6938], ["O", 0.3027, 0.6467, 0.9631], ["Ta", 0.1292, 0.5311, 0.934], ["O", 0.6819, 0.8329, 0.6539], ["O", 0.0203, 0.6105, 0.7426], ["O", 0.3739, 0.9769, 0.7933], ["O", 0.9313, 0.8131, 0.9013], ["O", 0.045, 0.955, 0.8273], ["Ta", 0.0875, 0.5469, 0.8231], ["Ta", 0.5159, 0.3038, 0.8712], ["O", 0.9776, 0.1246, 0.7078], ["O", 0.6914, 0.0266, 0.7042], ["O", 0.1595, 0.3398, 0.9642], ["O", 0.3166, 0.181, 0.9615], ["La", 0.2019, 0.5134, 0.7506], ["La", 0.1959, 0.116, 0.6946], ["O", 0.3325, 0.1659, 0.6545], ["O", 0.7148, 0.5433, 0.7124], ["La", 0.1563, 0.9327, 0.9237], ["O", 0.8816, 0.4894, 0.8277], ["La", 0.8684, 0.0021, 0.925], ["O", 0.6797, 0.0738, 0.9123], ["O", 0.4393, 0.5683, 0.7662], ["O", 0.8214, 0.151, 0.6542], ["Ta", 0.6675, 0.6467, 0.6861], ["Ta", 0.7502, 0.2542, 0.9311], ["La", 0.8899, 0.704, 0.8507], ["O", 0.5485, 0.384, 0.7843], ["Ta", 0.4247, 0.4512, 0.7989], ["O", 0.4612, 0.8169, 0.8727], ["La", 0.475, 0.8436, 0.9299], ["O", 0.1768, 0.8343, 0.9648], ["O", 0.6808, 0.3281, 0.6544], ["O", 0.3586, 0.1077, 0.8827], ["O", 0.8863, 0.7232, 0.7903], ["O", 0.9911, 0.0113, 0.6545], ["Ta", 0.8323, 0.9981, 0.6813], ["O", 0.6492, 0.5182, 0.8687], ["Ta", 0.682, 0.1989, 0.6843], ["O", 0.0078, 0.9939, 0.9628], ["O", 0.3835, 0.3431, 0.8439], ["O", 0.8483, 0.0677, 0.8681], ["La", 0.506, 0.8084, 0.783], ["O", 0.9962, 0.4809, 0.6524], ["O", 0.4993, 0.6443, 0.7016], ["O", 0.0054, 0.5111, 0.9665], ["O", 0.1898, 0.3481, 0.6535], ["O", 0.6543, 0.7831, 0.8962], ["O", 0.94, 0.3755, 0.9159], ["O", 0.9932, 0.4064, 0.788], ["O", 0.1652, 0.8186, 0.6579], ["O", 0.8366, 0.6657, 0.9636], ["O", 0.8301, 0.1751, 0.9629], ["La", 0.113, 0.1838, 0.8417], ["Ta", 0.3154, 0.4999, 0.6814], ["O", 0.2007, 0.5683, 0.7001], ["O", 0.3497, 0.6687, 0.653], ["O", 0.5244, 0.1533, 0.7084], ["Ta", 0.6775, 0.8966, 0.8592], ["La", 0.7871, 0.226, 0.8253], ["La", 0.4007, 0.557, 0.8717], ["O", 0.2486, 0.4659, 0.9148], ["O", 0.3576, 0.7822, 0.7436], ["O", 0.4763, 0.484, 0.9614], ["O", 0.5017, 0.5114, 0.6551], ["La", 0.8072, 0.4892, 0.7675], ["O", 0.5729, 0.2183, 0.8418], ["O", 0.1366, 0.4378, 0.8482], ["O", 0.6548, 0.3213, 0.9037], ["Ta", 0.2851, 0.3114, 0.9353], ["O", 0.8079, 0.8302, 0.7025], ["O", 0.749, 0.8158, 0.8319], ["O", 0.9277, 0.1139, 0.8054], ["O", 0.1878, 0.6962, 0.9124]]}, "structure_after_r2scan": {"lattice_angstrom": [[9.228, 5.328, 0.0], [-9.228, 5.328, 0.0], [0.0, 0.0, 44.389]], "sites_fractional": [["Si", 0.0025, 0.4964, 0.6163], ["Si", 0.1671, 0.8292, 0.6204], ["Si", 0.0011, 0.0016, 0.6172], ["Si", 0.1711, 0.3344, 0.6167], ["Si", 0.3366, 0.6684, 0.6162], ["Si", 0.3349, 0.1646, 0.6183], ["Si", 0.5004, 0.4998, 0.6172], ["Si", 0.6681, 0.8319, 0.6165], ["Si", 0.5049, 0.0034, 0.6179], ["Si", 0.6708, 0.3337, 0.6171], ["Si", 0.8308, 0.6644, 0.6172], ["Si", 0.8338, 0.1651, 0.6164], ["C", 0.1682, 0.6664, 0.6033], ["C", 0.3339, 0.9971, 0.6046], ["C", 0.1687, 0.1662, 0.6035], ["C", 0.3358, 0.5007, 0.6025], ["C", 0.5035, 0.836, 0.6033], ["C", 0.5023, 0.3333, 0.6042], ["C", 0.6663, 0.6652, 0.6028], ["C", 0.8342, 0.9991, 0.6028], ["C", 0.6694, 0.168, 0.6027], ["C", 0.8354, 0.5007, 0.6032], ["C", 0.0009, 0.8327, 0.6051], ["C", 0.0018, 0.3296, 0.6029], ["Si", 0.167, 0.6672, 0.5609], ["Si", 0.333, 0.9988, 0.5615], ["Si", 0.1669, 0.1664, 0.5609], ["Si", 0.3337, 0.5, 0.5604], ["Si", 0.5006, 0.8341, 0.5607], ["Si", 0.5004, 0.3333, 0.5611], ["Si", 0.6663, 0.6661, 0.5605], ["Si", 0.8334, 0.9999, 0.5604], ["Si", 0.6669, 0.1668, 0.5605], ["Si", 0.8334, 0.5002, 0.5607], ["Si", 0.0006, 0.8332, 0.5614], ["Si", 0.0003, 0.3323, 0.5605], ["C", 0.1667, 0.5, 0.5466], ["C", 0.3333, 0.8333, 0.5466], ["C", 0.1667, 1.0, 0.5466], ["C", 0.3333, 0.3333, 0.5466], ["C", 0.5, 0.6667, 0.5466], ["C", 0.5, 0.1667, 0.5466], ["C", 0.6667, 0.5, 0.5466], ["C", 0.8333, 0.8333, 0.5466], ["C", 0.6667, 1.0, 0.5466], ["C", 0.8333, 0.3333, 0.5466], ["C", 0.0, 0.6667, 0.5466], ["C", 0.0, 0.1667, 0.5466], ["Si", 0.1667, 0.5, 0.5039], ["Si", 0.3333, 0.8333, 0.5039], ["Si", 0.1667, 1.0, 0.5039], ["Si", 0.3333, 0.3333, 0.5039], ["Si", 0.5, 0.6667, 0.5039], ["Si", 0.5, 0.1667, 0.5039], ["Si", 0.6667, 0.5, 0.5039], ["Si", 0.8333, 0.8333, 0.5039], ["Si", 0.6667, 1.0, 0.5039], ["Si", 0.8333, 0.3333, 0.5039], ["Si", 0.0, 0.6667, 0.5039], ["Si", 0.0, 0.1667, 0.5039], ["C", 0.1667, 0.6667, 0.4897], ["C", 0.3333, 0.0, 0.4897], ["C", 0.1667, 0.1667, 0.4897], ["C", 0.3333, 0.5, 0.4897], ["C", 0.5, 0.8333, 0.4897], ["C", 0.5, 0.3333, 0.4897], ["C", 0.6667, 0.6667, 0.4897], ["C", 0.8333, 0.0, 0.4897], ["C", 0.6667, 0.1667, 0.4897], ["C", 0.8333, 0.5, 0.4897], ["C", 0.0, 0.8333, 0.4897], ["C", 0.0, 0.3333, 0.4897], ["Si", 0.1667, 0.6667, 0.4472], ["Si", 0.3333, 0.0, 0.4472], ["Si", 0.1667, 0.1667, 0.4472], ["Si", 0.3333, 0.5, 0.4472], ["Si", 0.5, 0.8333, 0.4472], ["Si", 0.5, 0.3333, 0.4472], ["Si", 0.6667, 0.6667, 0.4472], ["Si", 0.8333, 0.0, 0.4472], ["Si", 0.6667, 0.1667, 0.4472], ["Si", 0.8333, 0.5, 0.4472], ["Si", 0.0, 0.8333, 0.4472], ["Si", 0.0, 0.3333, 0.4472], ["C", 1.0, 0.5, 0.4331], ["C", 0.1667, 0.8333, 0.4331], ["C", 0.0, 0.0, 0.4331], ["C", 0.1667, 0.3333, 0.4331], ["C", 0.3333, 0.6667, 0.4331], ["C", 0.3333, 0.1667, 0.4331], ["C", 0.5, 0.5, 0.4331], ["C", 0.6667, 0.8333, 0.4331], ["C", 0.5, 1.0, 0.4331], ["C", 0.6667, 0.3333, 0.4331], ["C", 0.8333, 0.6667, 0.4331], ["C", 0.8333, 0.1667, 0.4331], ["Si", 1.0, 0.5, 0.3905], ["Si", 0.1667, 0.8333, 0.3905], ["Si", 0.0, 0.0, 0.3905], ["Si", 0.1667, 0.3333, 0.3905], ["Si", 0.3333, 0.6667, 0.3905], ["Si", 0.3333, 0.1667, 0.3905], ["Si", 0.5, 0.5, 0.3905], ["Si", 0.6667, 0.8333, 0.3905], ["Si", 0.5, 1.0, 0.3905], ["Si", 0.6667, 0.3333, 0.3905], ["Si", 0.8333, 0.6667, 0.3905], ["Si", 0.8333, 0.1667, 0.3905], ["C", 0.1667, 0.6667, 0.3763], ["C", 0.3333, 0.0, 0.3763], ["C", 0.1667, 0.1667, 0.3763], ["C", 0.3333, 0.5, 0.3763], ["C", 0.5, 0.8333, 0.3763], ["C", 0.5, 0.3333, 0.3763], ["C", 0.6667, 0.6667, 0.3763], ["C", 0.8333, 0.0, 0.3763], ["C", 0.6667, 0.1667, 0.3763], ["C", 0.8333, 0.5, 0.3763], ["C", 0.0, 0.8333, 0.3763], ["C", 0.0, 0.3333, 0.3763], ["H", 0.1667, 0.6667, 0.3522], ["H", 0.3333, 0.0, 0.3522], ["H", 0.1667, 0.1667, 0.3522], ["H", 0.3333, 0.5, 0.3522], ["H", 0.5, 0.8333, 0.3522], ["H", 0.5, 0.3333, 0.3522], ["H", 0.6667, 0.6667, 0.3522], ["H", 0.8333, 0.0, 0.3522], ["H", 0.6667, 0.1667, 0.3522], ["H", 0.8333, 0.5, 0.3522], ["H", 0.0, 0.8333, 0.3522], ["H", 0.0, 0.3333, 0.3522], ["Si", 0.9976, 0.5024, 0.003], ["Si", 0.1673, 0.8336, 0.0009], ["Si", 0.9996, 0.9969, 0.9996], ["Si", 0.1615, 0.3333, 0.0017], ["Si", 0.3247, 0.6618, 0.0004], ["Si", 0.3295, 0.1679, 0.9995], ["Si", 0.4944, 0.498, 0.9987], ["Si", 0.6642, 0.8327, 0.9978], ["Si", 0.4987, 0.0053, 0.999], ["Si", 0.6683, 0.3342, 0.0002], ["Si", 0.8336, 0.6673, 0.9999], ["Si", 0.8313, 0.1671, 0.0003], ["C", 0.1652, 0.6672, 0.0157], ["C", 0.3329, 0.0038, 0.0139], ["C", 0.1639, 0.1667, 0.0141], ["C", 0.3307, 0.499, 0.0144], ["C", 0.4962, 0.8329, 0.012], ["C", 0.4991, 0.3333, 0.0128], ["C", 0.6631, 0.6659, 0.0126], ["C", 0.8317, 0.999, 0.0129], ["C", 0.6659, 0.1673, 0.0143], ["C", 0.8305, 0.5005, 0.015], ["C", 0.9995, 0.8327, 0.0145], ["C", 0.9964, 0.333, 0.0149], ["Si", 0.1667, 0.667, 0.0574], ["Si", 0.3335, 0.0012, 0.0565], ["Si", 0.1661, 0.1663, 0.0567], ["Si", 0.3333, 0.5, 0.0568], ["Si", 0.4993, 0.8331, 0.0558], ["Si", 0.4999, 0.3332, 0.0562], ["Si", 0.6657, 0.6665, 0.0559], ["Si", 0.8328, 0.9994, 0.0561], ["Si", 0.6664, 0.1667, 0.0567], ["Si", 0.8325, 0.5001, 0.0571], ["Si", 0.9998, 0.8331, 0.0567], ["Si", 0.9991, 0.3328, 0.0572], ["C", 0.1667, 0.5, 0.0708], ["C", 0.3333, 0.8333, 0.0708], ["C", 0.1667, 1.0, 0.0708], ["C", 0.3333, 0.3333, 0.0708], ["C", 0.5, 0.6667, 0.0708], ["C", 0.5, 0.1667, 0.0708], ["C", 0.6667, 0.5, 0.0708], ["C", 0.8333, 0.8333, 0.0708], ["C", 0.6667, 1.0, 0.0708], ["C", 0.8333, 0.3333, 0.0708], ["C", 0.0, 0.6667, 0.0708], ["C", 0.0, 0.1667, 0.0708], ["Si", 0.1667, 0.5, 0.1134], ["Si", 0.3333, 0.8333, 0.1134], ["Si", 0.1667, 1.0, 0.1134], ["Si", 0.3333, 0.3333, 0.1134], ["Si", 0.5, 0.6667, 0.1134], ["Si", 0.5, 0.1667, 0.1134], ["Si", 0.6667, 0.5, 0.1134], ["Si", 0.8333, 0.8333, 0.1134], ["Si", 0.6667, 1.0, 0.1134], ["Si", 0.8333, 0.3333, 0.1134], ["Si", 0.0, 0.6667, 0.1134], ["Si", 0.0, 0.1667, 0.1134], ["C", 0.1667, 0.6667, 0.1277], ["C", 0.3333, 0.0, 0.1277], ["C", 0.1667, 0.1667, 0.1277], ["C", 0.3333, 0.5, 0.1277], ["C", 0.5, 0.8333, 0.1277], ["C", 0.5, 0.3333, 0.1277], ["C", 0.6667, 0.6667, 0.1277], ["C", 0.8333, 0.0, 0.1277], ["C", 0.6667, 0.1667, 0.1277], ["C", 0.8333, 0.5, 0.1277], ["C", 0.0, 0.8333, 0.1277], ["C", 0.0, 0.3333, 0.1277], ["Si", 0.1667, 0.6667, 0.1702], ["Si", 0.3333, 0.0, 0.1702], ["Si", 0.1667, 0.1667, 0.1702], ["Si", 0.3333, 0.5, 0.1702], ["Si", 0.5, 0.8333, 0.1702], ["Si", 0.5, 0.3333, 0.1702], ["Si", 0.6667, 0.6667, 0.1702], ["Si", 0.8333, 0.0, 0.1702], ["Si", 0.6667, 0.1667, 0.1702], ["Si", 0.8333, 0.5, 0.1702], ["Si", 0.0, 0.8333, 0.1702], ["Si", 0.0, 0.3333, 0.1702], ["C", 1.0, 0.5, 0.1842], ["C", 0.1667, 0.8333, 0.1842], ["C", 0.0, 0.0, 0.1842], ["C", 0.1667, 0.3333, 0.1842], ["C", 0.3333, 0.6667, 0.1842], ["C", 0.3333, 0.1667, 0.1842], ["C", 0.5, 0.5, 0.1842], ["C", 0.6667, 0.8333, 0.1842], ["C", 0.5, 1.0, 0.1842], ["C", 0.6667, 0.3333, 0.1842], ["C", 0.8333, 0.6667, 0.1842], ["C", 0.8333, 0.1667, 0.1842], ["Si", 1.0, 0.5, 0.2269], ["Si", 0.1667, 0.8333, 0.2269], ["Si", 0.0, 0.0, 0.2269], ["Si", 0.1667, 0.3333, 0.2269], ["Si", 0.3333, 0.6667, 0.2269], ["Si", 0.3333, 0.1667, 0.2269], ["Si", 0.5, 0.5, 0.2269], ["Si", 0.6667, 0.8333, 0.2269], ["Si", 0.5, 1.0, 0.2269], ["Si", 0.6667, 0.3333, 0.2269], ["Si", 0.8333, 0.6667, 0.2269], ["Si", 0.8333, 0.1667, 0.2269], ["C", 0.1667, 0.6667, 0.2411], ["C", 0.3333, 0.0, 0.2411], ["C", 0.1667, 0.1667, 0.2411], ["C", 0.3333, 0.5, 0.2411], ["C", 0.5, 0.8333, 0.2411], ["C", 0.5, 0.3333, 0.2411], ["C", 0.6667, 0.6667, 0.2411], ["C", 0.8333, 0.0, 0.2411], ["C", 0.6667, 0.1667, 0.2411], ["C", 0.8333, 0.5, 0.2411], ["C", 0.0, 0.8333, 0.2411], ["C", 0.0, 0.3333, 0.2411], ["H", 0.1667, 0.6667, 0.2652], ["H", 0.3333, 0.0, 0.2652], ["H", 0.1667, 0.1667, 0.2652], ["H", 0.3333, 0.5, 0.2652], ["H", 0.5, 0.8333, 0.2652], ["H", 0.5, 0.3333, 0.2652], ["H", 0.6667, 0.6667, 0.2652], ["H", 0.8333, 0.0, 0.2652], ["H", 0.6667, 0.1667, 0.2652], ["H", 0.8333, 0.5, 0.2652], ["H", 0.0, 0.8333, 0.2652], ["H", 0.0, 0.3333, 0.2652], ["La", 0.6857, 0.5795, 0.926], ["La", 0.9578, 0.5842, 0.6886], ["O", 0.8281, 0.3235, 0.7105], ["O", 0.2495, 0.9799, 0.7246], ["O", 0.1386, 0.1627, 0.9118], ["O", 0.6001, 0.9738, 0.8292], ["O", 0.8089, 0.6513, 0.6546], ["La", 0.8659, 0.1558, 0.751], ["O", 0.6628, 0.8343, 0.9603], ["O", 0.2281, 0.3182, 0.793], ["O", 0.1215, 0.7195, 0.8444], ["O", 0.5065, 0.0214, 0.9623], ["O", 0.2317, 0.6639, 0.7958], ["O", 0.04, 0.9993, 0.7648], ["O", 0.2725, 0.3713, 0.7126], ["O", 0.5244, 0.0191, 0.6548], ["O", 0.4572, 0.6162, 0.8232], ["O", 0.6952, 0.206, 0.7746], ["Ta", 0.9, 0.9193, 0.7936], ["La", 0.4685, 0.1604, 0.7592], ["O", 0.4333, 0.3819, 0.906], ["La", 0.1478, 0.8385, 0.766], ["La", 0.3612, 0.945, 0.8455], ["O", 0.6847, 0.3373, 0.9629], ["O", 0.7444, 0.9132, 0.7692], ["La", 0.3618, 0.8619, 0.6933], ["O", 0.3009, 0.6435, 0.9631], ["Ta", 0.126, 0.5262, 0.9342], ["O", 0.6822, 0.8309, 0.6538], ["O", 0.0155, 0.6177, 0.7417], ["O", 0.3654, 0.9817, 0.7936], ["O", 0.9266, 0.8077, 0.9013], ["O", 0.0379, 0.9552, 0.8284], ["Ta", 0.0827, 0.5463, 0.8229], ["Ta", 0.5113, 0.3002, 0.8714], ["O", 0.9743, 0.1219, 0.7081], ["O", 0.6901, 0.0246, 0.7039], ["O", 0.157, 0.3395, 0.9642], ["O", 0.3144, 0.1795, 0.9616], ["La", 0.1978, 0.5203, 0.7503], ["La", 0.1969, 0.1297, 0.694], ["O", 0.3327, 0.1627, 0.6545], ["O", 0.7093, 0.538, 0.7117], ["La", 0.1484, 0.928, 0.9245], ["O", 0.8767, 0.4883, 0.8269], ["La", 0.8641, 0.0002, 0.9256], ["O", 0.6764, 0.0691, 0.9124], ["O", 0.4313, 0.5706, 0.7663], ["O", 0.8198, 0.1486, 0.6541], ["Ta", 0.6648, 0.6443, 0.6857], ["Ta", 0.7451, 0.2493, 0.9315], ["La", 0.8843, 0.7023, 0.8512], ["O", 0.5471, 0.3899, 0.7834], ["Ta", 0.4192, 0.4515, 0.7987], ["O", 0.4552, 0.8163, 0.8735], ["La", 0.4699, 0.8403, 0.9308], ["O", 0.1823, 0.8358, 0.9649], ["O", 0.6827, 0.3275, 0.6544], ["O", 0.3518, 0.1039, 0.882], ["O", 0.8815, 0.7246, 0.7907], ["O", 0.9915, 0.0126, 0.6546], ["Ta", 0.8302, 0.9945, 0.6814], ["O", 0.6459, 0.5154, 0.8692], ["Ta", 0.6815, 0.1954, 0.6841], ["O", 0.0058, 0.9916, 0.9629], ["O", 0.3824, 0.3437, 0.8438], ["O", 0.8448, 0.0667, 0.8684], ["La", 0.5001, 0.81, 0.7832], ["O", 0.9991, 0.4795, 0.6521], ["O", 0.498, 0.6443, 0.7014], ["O", 0.0034, 0.5101, 0.9665], ["O", 0.1919, 0.3486, 0.6537], ["O", 0.6463, 0.778, 0.8968], ["O", 0.9358, 0.3705, 0.9162], ["O", 0.991, 0.4094, 0.7866], ["O", 0.1619, 0.8153, 0.6575], ["O", 0.836, 0.6657, 0.9635], ["O", 0.8293, 0.1727, 0.9629], ["La", 0.1116, 0.1859, 0.8424], ["Ta", 0.3141, 0.5065, 0.6813], ["O", 0.1994, 0.5762, 0.6997], ["O", 0.349, 0.6716, 0.6527], ["O", 0.5242, 0.1507, 0.7083], ["Ta", 0.6715, 0.8966, 0.8602], ["La", 0.7828, 0.224, 0.8257], ["La", 0.4047, 0.5583, 0.872], ["O", 0.249, 0.4647, 0.9146], ["O", 0.3547, 0.7912, 0.7435], ["O", 0.4744, 0.4827, 0.9614], ["O", 0.4998, 0.5115, 0.6549], ["La", 0.8057, 0.4924, 0.7682], ["O", 0.5681, 0.2168, 0.8415], ["O", 0.1278, 0.4322, 0.8474], ["O", 0.6494, 0.3136, 0.9035], ["Ta", 0.2826, 0.3093, 0.9356], ["O", 0.8069, 0.8268, 0.7024], ["O", 0.7413, 0.8138, 0.833], ["O", 0.9223, 0.1151, 0.8061], ["O", 0.1809, 0.6909, 0.9129]]}, "definitions": "The barrier for holes is the channel's valence edge less the insulator's, and that for electrons is the insulator's conduction edge less the channel's. By our own rule, the glass's valence edge passes over one filled level for every 20 anions, which in oxides usually puts it 0.2 to 0.7 eV under the highest, and with nitrogen can put it further. Its conduction edge passes over up to as many empty levels that are spread over fewer than ten atoms.", "run_times": ["r²SCAN and HSE06 on the channel's crystal (8 atoms): 8 s on 16 vCPUs (Intel Xeon).", "melt, quench and vibrations of the glass with PET-MAD, 6 runs (93 atoms): 707 to 1,874 s each on 4 vCPUs (AMD EPYC, Intel Xeon).", "r²SCAN relaxation of the glass in the DFT code, 6 runs (93 atoms): 169 to 746 s each on 16 vCPUs (AMD EPYC, Intel Xeon).", "levels of the glass in the DFT code, once with HSE06 and twice with dielectric-dependent PBE0, 6 runs (93 atoms): 213 to 417 s each on 16 vCPUs (AMD EPYC, Intel Xeon).", "melt and quench of the insulator on the channel with PET-MAD, 10 runs (267 atoms): 1,206 to 1,917 s each on 16 vCPUs (AMD EPYC).", "r²SCAN relaxation of the stack in the DFT code, 10 runs (363 atoms): 194 to 410 s each on 16 vCPUs (AMD EPYC, Intel Xeon)."]}